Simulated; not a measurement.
{"formula": "NiTeO4", "space_group": "P2_1/c", "property": "lattice thermal conductivity", "of": {"temperature_K": 600}, "method": {"name": "the phonons' Boltzmann equation with three-phonon, four-phonon and isotope scattering but none by spins, and wave-like tunnelling between branches, on forces from r²SCAN+U", "program": "The DFT code, phono3py 4.13 and FourPhonon 1.3, with our own scripts for the force constants", "known_error": "In our test of r²SCAN near 300 K on 44 crystals that are bonded in three dimensions, it lay typically 13% above single crystals' measured values and 50% above polycrystals', and one in ten was off by a factor of 2. None of those was a metal or a magnet, or held hydrogen."}, "notes": ["The crystal is taken as perfectly ordered, and any mixing of its elements on one kind of site, as in a solid solution, would usually lower the conductivity, and greatly if their masses differ widely.", "The conductivity is a mean over directions, for the perfect lattice as it is at 0 K, whether or not that survives to this temperature.", "The force constants were fitted to the forces in 58 randomly displaced supercells, with Born charges found by perturbation theory with PBEsol+U, on the crystal as relaxed in that, with a U of 6.2 eV on Ni.", "The forces are those of the antiferromagnetic state that was calculated, at 0 K. Heat that the spins carry is left out, and so is their scattering of phonons. That scattering would lower the lattice's part, above all where the spins are disordered. In our test at 300 K, MnF₂, MnO and MnTe, and NiO and Fe₂O₃ with a U, came out at 0.7 to 1.4 times their measured conductivities, but Cr₂O₃ at 3.4 times.", "The strongest bonds set the cubic forces' share, which says little of a loosely held atom.", "The carriers' medians are weighted by the heat that each mode carries, and that of the free path needn't be the product of the other two. These medians follow whichever modes still carry the heat, so more scattering can raise them.", "Branches are counted from the lowest at each wavevector.", "The phonons' mesh has 729 wavevectors, and a listed mode's share of the heat is that of all its equivalent wavevectors together. The modes nearest Γ also stand for the longer waves that the mesh misses, so their shares, and those of the lowest frequencies, depend on the mesh.", "Tunnelling between branches is in the conductivity, and is left out of the shares of the heat and of the medians.", "An element's sites are numbered in the order in which the structure lists them.", "The heat capacity and the diffusivity too are the vibrations' alone.", "Wavevectors q are in the reciprocal axes of the conventional cell.", "The values leave out spin–orbit coupling.", "The remaining notes are on the crystal's structure and ground state.", "In our tests on oxides of divalent Mn or Ni, the gap in r²SCAN with a U was mostly too narrow, by up to 1.8 eV.", "r²SCAN+U can choose the wrong magnetic order, or give one to a crystal that really has none."], "values": {"conductivity_W_per_m_K": 8.9, "conductivity_by_axis_W_per_m_K": {"a": 7.3, "b": 7.7, "c": 11}, "principal_conductivities_W_per_m_K": [7.3, 7.7, 12], "isotopically_pure_conductivity_W_per_m_K": 9.0, "conductivity_in_100_nm_grains_W_per_m_K": 6.6, "conductivity_by_axis_within_one_100_nm_grain_W_per_m_K": {"a": 5.3, "b": 6.0, "c": 8.0}, "frequency_below_which_heat_is_carried_in_100_nm_grains_cm-1": {"50%": 108, "90%": 233}, "percent_of_heat_by_the_lowest_three_branches_in_100_nm_grains": 72, "lattice_thermal_diffusivity_mm2_per_s": 2.6, "isochoric_heat_capacity_MJ_per_m3_K": 3.44, "heat_carriers": {"median_free_path_nm": 24, "median_speed_km_per_s": 3.7, "median_lifetime_ps": 6.2, "percent_of_heat_capacity_that_carries_half_the_heat": 1.4}, "frequency_below_which_heat_is_carried_cm-1": {"50%": 93, "90%": 209}, "percent_of_heat_by_frequency_cm-1": {"0 to 50": 18, "50 to 100": 37, "100 to 150": 26, "150 to 200": 8, "200 to 250": 5, "250 to 300": 2, "over 300": 5}, "percent_of_heat_by_branch": {"1": 34, "2": 23, "3": 22, "4": 3, "5": 1, "6": 2, "7 to 36": 14}, "modes_that_carry_the_most_heat": [{"branch": 3, "at": "q = (0, 0, 1/9)", "equivalent_wavevectors": 2, "frequency_cm-1": 55, "speed_km_per_s": 7.5, "lifetime_ps": 28, "percent_of_heat": 2.7}, {"branch": 3, "at": "q = (1/9, 0, 0)", "equivalent_wavevectors": 2, "frequency_cm-1": 52, "speed_km_per_s": 7.2, "lifetime_ps": 23, "percent_of_heat": 2.0}, {"branch": 1, "at": "q = (1/9, 1/9, 0)", "equivalent_wavevectors": 4, "frequency_cm-1": 37, "speed_km_per_s": 4.0, "lifetime_ps": 32, "percent_of_heat": 1.7}, {"branch": 3, "at": "q = (0, 1/9, 1/9)", "equivalent_wavevectors": 4, "frequency_cm-1": 78, "speed_km_per_s": 7.1, "lifetime_ps": 9.6, "percent_of_heat": 1.6}, {"branch": 1, "at": "q = (1/9, 0, −1/9)", "equivalent_wavevectors": 2, "frequency_cm-1": 31, "speed_km_per_s": 4.0, "lifetime_ps": 48, "percent_of_heat": 1.3}, {"branch": 1, "at": "q = (0, 0, 1/9)", "equivalent_wavevectors": 2, "frequency_cm-1": 29, "speed_km_per_s": 4.0, "lifetime_ps": 47, "percent_of_heat": 1.3}, {"branch": 2, "at": "q = (0, 0, 1/9)", "equivalent_wavevectors": 2, "frequency_cm-1": 34, "speed_km_per_s": 4.8, "lifetime_ps": 31, "percent_of_heat": 1.2}, {"branch": 1, "at": "q = (1/9, 1/9, −1/9)", "equivalent_wavevectors": 4, "frequency_cm-1": 28, "speed_km_per_s": 2.6, "lifetime_ps": 57, "percent_of_heat": 1.2}], "heat_capacity_weighted_anharmonic_linewidth_percent_of_frequency": 2.1, "cubic_forces_at_classical_thermal_displacements_percent_of_harmonic": 18, "four_phonon_percent_of_heat_carrying_phonons_scattering": 8, "tunnelling_percent_of_conductivity": 4}, "structure": {"cell": {"a": 5.547, "b": 4.662, "c": 5.568, "beta": 113.33}, "sites": [["Ni", "2a", 0, 0, 0], ["Te", "2d", 0.5, 0, 0.5], ["O", "4e", 0.1748, 0.1823, 0.3617], ["O", "4e", 0.3518, 0.7187, 0.6706]], "relaxed_in": "r²SCAN+U (U = 2.4 eV on Ni)", "starting_structure": "a calculated one from the Materials Project"}, "ground_state": {"method": "r²SCAN+U", "program": "dft", "energy_above_hull_meV_per_atom": 0, "magnetic_order": "antiferromagnetic"}, "notes_on_the_results": {"notes": ["The direction of the lowest principal value lies 1° from a.", "The conductivity would be 9% higher without four-phonon scattering, and 1% higher in the relaxation-time approximation.", "Our own correction for the longest sound waves, which phono3py's mesh samples poorly, gives 10% of the conductivity.", "The grains' walls are taken to scatter every phonon. The conductivity in grains includes 0.40 W/(m K) of tunnelling, which was calculated again with the walls' scattering added to the modes' widths. The values by axis within one grain include tunnelling.", "Tunnelling isn't calculated again for the mean values without four-phonon scattering and with one isotope of each element, but is held at 0.40 W/(m K).", "By the fitted force constants, the lowest optical mode at Γ is 114 cm⁻¹, with 100% of its kinetic energy on O (71% on O2 and 29% on O1); and the lowest mode of the waves that double the cell, at q = (1/2, 0, 0), is 87 cm⁻¹, moving the atoms mostly along c, with 81% of its kinetic energy on Te and 19% on O (14% on O2). A mode can be low because its atoms are heavy, so these shares needn't show which atom is held most loosely.", "A separate calculation of its harmonic spectrum, by frozen waves, found no imaginary mode at its own wavevectors."]}, "run_times": {"this_property": ["Drawing of randomly displaced supercells: 1 s on 4 vCPUs (AMD EPYC).", "r²SCAN+U single point, 43 runs (spin-polarised): from 32 s (72 atoms, 12 k-points) to 3.9 min (120 atoms, 2×2×2 k-mesh) on 16 vCPUs, summing to 63 min.", "r²SCAN+U single point, 12 runs (spin-polarised): from 4 s (96 atoms, 2×2×2 k-mesh) to 7 s (120 atoms, 12 k-points) on one H100 GPU, summing to 57 s.", "r²SCAN+U single point, 7 runs (spin-polarised): from 97 s (96 atoms, 2×2×2 k-mesh) to 16 min (120 atoms, 6 k-points) on 4 vCPUs, summing to 36 min.", "PBEsol+U single point, 2 runs (24 atoms, spin-polarised): 18 s (32 k-points) and 35 s (150 k-points) on 4 vCPUs.", "PBEsol+U relaxation (24 atoms, 32 k-points, spin-polarised, 6 steps): 17 s on 4 vCPUs (AMD EPYC 9R45).", "PBEsol+U single point with band energies (24 atoms, 150 k-points, bands at 64 k-points, spin-polarised): 4 s on one H100 GPU.", "PBEsol+U single point with band energies (24 atoms, 150 k-points, bands at 5 k-points, spin-polarised): 63 s on 4 vCPUs (Intel Xeon Platinum 8488C).", "PBEsol+U DFPT permittivity and Born charges with their ground state (24 atoms, 105 k-points, 192-point k-mesh for the field's response in a reduced basis, spin-polarised): 8.4 min on 16 vCPUs (AMD EPYC).", "phono3py and FourPhonon, phonon Boltzmann transport with three-phonon scattering and randomly sampled four-phonon processes, after a fit of force constants to given forces (12 atoms, 729 three-phonon q-points): 5.6 min on 16 vCPUs (Intel Xeon).", "Together these used 23 vCPU-hours and 61 s of an H100."]}}